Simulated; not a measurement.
{"formula": "Cd2(SeO4)(OH)2", "space_group": "C2/c", "property": "relaxed structure and formation energy", "method": {"name": "r²SCAN", "program": "dft", "known_error": "On oxides and halides in our tests, it missed measured formation enthalpies by 0.07 eV per atom and volumes by 1% on average. Its competing phases and elements may have used any of our builds. Put on one zero, their energies agreed within 0.13 meV per atom in nine of ten, but about one magnetic run in fifty ended in another state."}, "notes": ["A learned potential took the relaxation's first steps, and DFT finished it. No distortion of lower symmetry was looked for, except any that an order of spins or orbitals brings, so the crystal may be unstable against one.", "The hull is built from a list of measured and predicted phases of these elements, in the same method. Most of those were relaxed by a learned potential and then loosely by DFT, which in a few left the potential's cell as it was.", "A label such as O1 counts that element's sites, in the structure's order.", "The formation energy is relative to hcp Cd, H₂ molecules, trigonal Se and O₂ molecules.", "Our list of phases has no other structure of this formula, so none was compared.", "The gap in r²SCAN is typically 20 to 30% too narrow, by our tests."], "values": {"formation_energy_eV_per_atom": -1.104, "energy_above_hull_meV_per_atom": 0, "cohesive_energy_eV_per_atom": 3.5, "band_gap_eV": 2.68, "gap_is_direct": false, "least_direct_gap_eV": 2.82, "density_g_per_cm3": 4.85, "volume_Å3_per_atom": 12.5, "magnetic_order": "none", "dimensions_of_bonding": 3, "is_polar": false, "nearest_neighbours_Å": {"H–O": 0.97, "Se–O": 1.64, "Cd–O": 2.22}, "neighbours": {"Cd": "6 O at 2.22 to 2.40 Å", "H": "1 O at 0.97 Å, facing 1 O at 1.95 Å (O–H···O 151°)", "Se": "4 O (2 at 1.64 and 2 at 1.66 Å) [SeO₄ tetrahedron]", "O1": "1 Se at 1.64 Å and 1 Cd at 2.36 Å (Se–O–Cd 128°)", "O2": "1 Se at 1.66 Å and 2 Cd at 2.39 and 2.40 Å", "O3": "1 H at 0.97 Å and 3 Cd (1 at 2.22, 1 at 2.24 and 1 at 2.29 Å)"}, "shortest_distances_of_other_pairs_Å": {"Cd–Cd": 3.37}, "lowest_mixture_of_other_formulas": [{"formula": "CdSeO4", "space_group": "Cmcm", "share_of_atoms": 0.545, "formation_energy_eV_per_atom": -0.992, "structure_is_from": "the Materials Project"}, {"formula": "Cd(OH)2", "space_group": "Cm", "share_of_atoms": 0.455, "formation_energy_eV_per_atom": -1.159, "structure_is_from": "the Materials Project"}], "energy_above_that_mixture_meV_per_atom": -36}, "structure": {"cell": {"a": 12.019, "b": 7.857, "c": 6.476, "beta": 115.96}, "sites": [["Cd", "8f", 0.2465, 0.097, 0.1796], ["H", "8f", 0.0964, 0.1405, 0.6985], ["Se", "4e", 0, 0.3123, 0.25], ["O", "8f", 0.0448, 0.1942, 0.0909], ["O", "8f", 0.1165, 0.4342, 0.4206], ["O", "8f", 0.185, 0.1353, 0.7951]], "relaxed_in": "r²SCAN", "before_relaxation": {"source": "a guess, made by putting other elements into another crystal's structure, and relaxing or resizing it with learned potentials", "space_group": "C2/c", "cell": {"a": 12.058, "b": 7.848, "c": 6.539, "beta": 116.58}, "sites": [["Cd", "8f", 0.2468, 0.0981, 0.1808], ["H", "8f", 0.097, 0.1377, 0.6998], ["Se", "4e", 0, 0.3094, 0.25], ["O", "8f", 0.0438, 0.1916, 0.091], ["O", "8f", 0.1171, 0.4314, 0.4205], ["O", "8f", 0.1858, 0.1338, 0.7975]]}}, "notes_on_the_results": {"notes": ["Through its 6 O, Cd shares edges with 3 Cd, and corners with 2 Cd (Cd–O–Cd 129°) and 3 Se. Through its 4 O, Se shares corners with 6 Cd.", "The relaxed crystal is itself among the listed phases, one built by analogy with a form of Cd₂H₂SO₆.", "No moments survive from a start with parallel spins.", "The band gap is indirect, from a point near k = (0.96, 0, −0.49) to Γ. The least direct gap lies at Γ. Here k is in the reciprocal axes of the conventional cell."]}, "run_times": {"relaxation_and_ground_state": ["The learned potential PET-MAD, first guess at the structure, which DFT may not use (22 atoms): 12 s on 4 vCPUs (AMD EPYC).", "r²SCAN single point (22 atoms, 36 k-points, spin-polarised): 13 s on 4 vCPUs (AMD EPYC).", "r²SCAN single point (22 atoms, 144 k-points): 10 s on 16 vCPUs (Intel Xeon).", "r²SCAN relaxation (22 atoms, 36 k-points, 6 steps): 12 s on 16 vCPUs (Intel Xeon).", "r²SCAN single point with band energies (22 atoms, 36 k-points, bands at 85 k-points): 14 s on 16 vCPUs (Intel Xeon).", "r²SCAN single point with band energies, 2 runs (22 atoms, 36 k-points): 10 s (bands at 21 k-points) and 10 s (bands at 15 k-points) on 4 vCPUs (AMD EPYC).", "Together these used 13 vCPU-minutes."]}}